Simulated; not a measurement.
{"formula": "MgNi2F6", "space_group": "P-31m", "property": "magnetic ordering temperature, exchange couplings and magnons", "method": {"name": "r²SCAN+U (U = 2.4 eV on Ni) fit to collinear orders' energies, with a classical Monte Carlo", "program": "The DFT code and UppASD 6.0.2", "known_error": "On oxides and fluorides with a U it was mostly too low, and came within a quarter of the measured ordering temperature for 7 of 9 in our first test but only 1 of 11 in a second, where it gave 0.1 to 2 times the measured one, and it was far too high for a ferromagnetic iodide."}, "notes": ["These values belong to the calculated collinear order, which may well not be the real one, and another order would have others.", "The couplings are from the energies of collinear orders, with the relaxed crystal held. 14 runs were made, in cells of up to 18 atoms. The k-meshes have 45 to 96 points.", "The magnons are from linear spin-wave theory without anisotropy.", "The Curie–Weiss temperature is much rougher than an ordering temperature, and can have the wrong sign where couplings compete.", "A coupling's neighbours are the number of such pairs that an atom of its first site has, on average.", "With the same couplings, quantum spins S would have mean-field and Curie–Weiss temperatures (S + 1)/S times as large as these classical ones.", "With a U the couplings and magnons may still be too strong. Classical spins order too low, which can hide that in the temperature.", "The remaining notes are on the crystal's structure and ground state.", "In our tests on five chlorides and bromides, the gap in r²SCAN with a U was up to 1.5 eV too narrow. We have tested no fluoride, whose gap may be several eV too narrow.", "r²SCAN+U can choose the wrong magnetic order, or give one to a crystal that really has none."], "caution": "The crystal's structure or ground state is in some doubt; see the notes after the results.", "values": {"neel_temperature_K": 9.8, "mean_field_temperature_K": 17, "curie_weiss_temperature_K": 14, "model_keeps_the_order": true, "magnon_bandwidth_meV": 8.3, "fastest_magnon_speed_km_per_s": 0.43, "slowest_magnon_speed_km_per_s": 0.29, "mean_spins_with_what_they_induce_μB": {"Ni": 2.0}, "chief_couplings": [{"pair": "Ni–Ni", "distance_Å": 2.91, "neighbours": 3, "spins": "parallel", "J_meV": 1.42}, {"pair": "Ni–Ni", "distance_Å": 4.44, "neighbours": 2, "spins": "opposed", "J_meV": 0.0}, {"pair": "Ni–Ni", "distance_Å": 5.04, "neighbours": 6, "spins": "parallel", "J_meV": 0.01}, {"pair": "Ni–Ni", "distance_Å": 5.31, "neighbours": 6, "spins": "opposed", "J_meV": 0.0}, {"pair": "Ni–Ni", "distance_Å": 5.82, "neighbours": 3, "spins": "parallel", "J_meV": -0.11}, {"pair": "Ni–Ni", "distance_Å": 6.71, "neighbours": 6, "spins": "opposed", "J_meV": -0.07}, {"pair": "Ni–Ni", "distance_Å": 7.32, "neighbours": 6, "spins": "opposed", "J_meV": 0.0}]}, "structure": {"cell": {"a": 5.041, "c": 4.436}, "sites": [["Mg", "1a", 0, 0, 0], ["Ni", "2d", "1/3", "2/3", 0.5], ["F", "6k", 0.3305, 0, 0.2554]], "relaxed_in": "r²SCAN+U (U = 2.4 eV on Ni)", "starting_structure": "a calculated one from the Alexandria database"}, "ground_state": {"method": "r²SCAN+U", "program": "dft", "energy_above_hull_meV_per_atom": 28, "magnetic_order": "antiferromagnetic", "kind_of_order_is_decided_in_this_method": false}, "notes_on_the_results": {"notes": ["They are fitted to E = −Σ J e·e over pairs of unit vectors, so a positive J favours parallel spins. There are 7 couplings, out to 7.3 Å, which take in those of longer bonds. The fit has no separate term for one bond within that reach. The fit misses the energies by 0.00 meV per spin, where those energies span 4.4 meV per spin.", "All of one atom's couplings add up to: Ni +4.43 meV. In such a sum each counts as positive where it favours this order. In the model, parallel spins lie 0.43 meV per spin above this order, with the structure held.", "In the model this order is stable against every small turn, so no spiral, canting or other order lies lower.", "The remaining notes are on the crystal's structure and ground state.", "The magnetic order is undecided, since the lowest states are too close to rank with confidence.", "The gap depends on the order: in r²SCAN+U and on the same k-points, another state, with a net moment of 4.0 μB per formula unit, has a gap that is 0.15 eV narrower."]}, "run_times": {"this_property": ["r²SCAN+U single point, 14 runs (spin-polarised): from 7 s (9 atoms, 96 k-points) to 29 s (18 atoms, 45 k-points) on 4 vCPUs, summing to 3.7 min.", "UppASD, classical Heisenberg Monte Carlo temperature scan with the model's ground state and spin waves (4 spins and 64 couplings per cell, supercells of some thousands of spins): 18 s on 16 vCPUs (Intel Xeon).", "Together these used 20 vCPU-minutes."]}}